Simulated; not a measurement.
{"formula": "CuIn3As2Se2", "space_group": "P-4m2", "property": "band gap", "method": {"name": "HSE06, without phonons or spin–orbit coupling, but for the values that name the coupling", "program": "dft", "known_error": "In our tests on 80 compounds of Cu or Ag, HSE06 missed the measured gap by 0.35 eV on average, and was usually too narrow."}, "notes": ["The change that spin–orbit coupling makes to the gap is from HSE06 made self-consistent with it.", "The remaining notes are on the crystal's structure and ground state.", "r²SCAN+rVV10 puts Cu's and Ag's filled d levels too high, so such a compound's gap is typically 0.6 to 1.1 eV too narrow, and can close."], "structure": {"cell": {"a": 4.224, "c": 11.731}, "sites": [["Cu", "1a", 0, 0, 0], ["In", "1d", 0, 0, 0.5], ["In", "2f", 0.5, 0.5, 0.2365], ["As", "2g", 0, 0.5, 0.3678], ["Se", "2g", 0, 0.5, 0.8974]], "relaxed_in": "r²SCAN+rVV10", "starting_structure": "a calculated one from the Materials Project"}, "values": {"band_gap_eV": 0.47, "gap_type": "direct", "valence_top_at": "Γ", "conduction_bottom_at": "Γ", "least_direct_gap_eV": 0.47, "band_gap_with_spin_orbit_eV": 0.38, "least_direct_gap_with_spin_orbit_eV": 0.38}, "ground_state": {"method": "r²SCAN+rVV10", "program": "dft", "energy_above_hull_meV_per_atom": 8, "band_gap_eV": 0.0, "magnetic_order": "none"}, "run_times": {"this_property": ["HSE06 single point with band energies, 4 runs (8 atoms): from 27 s (72 k-points, bands at 2 k-points) to 64 s (147 k-points, bands at 5 k-points) on 16 vCPUs (AMD EPYC), summing to 2.8 min.", "HSE06 single point, 2 runs (8 atoms): 47 s (72 k-points) and 84 s (147 k-points) on 16 vCPUs (AMD EPYC).", "r²SCAN+SOC single point with band energies (8 atoms, 128 k-points, with a search for the band edges over many further k-points): 24 s on 16 vCPUs (AMD EPYC).", "HSE06+SOC single point with band energies, 3 runs (8 atoms, 72 k-points): from 2.8 min to 3.0 min (both of those: bands at 3 k-points) on 32 vCPUs (AMD EPYC), summing to 8.8 min.", "r²SCAN single point, 2 runs (8 atoms): 6 s (50 k-points) and 18 s (432 k-points) on 4 vCPUs (AMD EPYC).", "r²SCAN single point with band energies, 2 runs (8 atoms, 256 k-points): 15 s (bands at 121 k-points) and 20 s (bands at 333 k-points) on 16 vCPUs (AMD EPYC).", "r²SCAN single point with band energies (8 atoms, 256 k-points, bands at 14 k-points): 20 s on 4 vCPUs (AMD EPYC).", "Together these used 6.3 vCPU-hours."]}}